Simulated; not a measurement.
{"material": "Ta3B4", "space_group": "Immm (71)", "method": "Plane-wave PAW DFT in our DFT code, on a perfect, fully ordered crystal, which may really be disordered, or stable only at another pressure or temperature. The main method, r²SCAN, relaxed it at 0 K within its space group, and searched its primitive cell for a lower electronic or magnetic state. Its Fermi surface is in r²SCAN, PBEsol, LAK (the meta-GGA of Lebeda, Aschebrock and Kümmel), HSE06 and r²SCAN with spin–orbit coupling, all from that structure and any moments, with no further search. Spin–orbit coupling is left out unless it's named. The interpolated bands were cut into sheets at a row of energies, for a thermal mean at 295 K, and Chambers's formula was summed over the electrons' semiclassical orbits on them, without magnetic breakdown. Except in any section on phonons, the scattering isn't calculated. Every state is assumed to have either the same mean free path λ or the same relaxation time, whose size then cancels from the weak-field Hall coefficient. In r²SCAN, PBEsol, LAK, HSE06 and r²SCAN with spin–orbit coupling the sheets are the program's coarser ones, since the run with the usual ones failed. The Hall tensors for assumed scattering in r²SCAN, PBEsol, LAK, HSE06 and r²SCAN with spin–orbit coupling, at 295 K, and any bands' parts of them, come instead from further runs, in which our own code summed the weak-field limit of Chambers's formula over the sheets' triangles, with no orbits. Those sheets were cut at the usual accuracy, though in PBEsol, LAK, HSE06 and r²SCAN with spin–orbit coupling without the program's optional refinement.", "definitions": "The Hall tensor R is that of E = (R B) × J, and is negative for electrons. Its mean is a third of its trace. The Hall density is 1/|eR|, from that mean, and counts the carriers only for a single round pocket. ρλ is the resistivity times an equal path, and its mean is that of the mean conductivity. The Hall mobility is the size of the mean R over the mean resistivity, so in an anisotropic metal it mixes directions. It's left out where the anisotropy is extreme, or puts it above the mobility for every choice of axes. The ballistic conductance is per area of the named plane. x lies along a, y in the plane of a and b, and z at right angles to both.", "tests": "Our tests, as shares of a Hall tensor's largest component (or of 0.5e-10 m³/C, if that is more), for assumed scattering: in the main method, finer meshes and sheets moved about 4,000 metals' tensors at 0 K by a median 0.3%, about one in 100 by over 10%, and the worst by 56%. Our own sum over the triangles stands in for the orbits where the usual sheets failed, where ρλ differs over tenfold between directions, or where the tensors at 0 and 295 K lie very far apart. In PBEsol, VASP with BoltzTraP2 repeated 131 cells of up to 8 atoms within a median 2.5% for equal paths and 5% for equal times, though a tenth were over about 20% off, and the worst 73%. The finer settings moved the mean transverse magnetoresistance at 100 T nm by a median 0.3% of itself and up to 20%, where it's over 0.001%. HSE06's k-mesh is twice as coarse as the others', and neither it nor the phonons' meshes were tested.", "lab_check": "Our Hall coefficients missed their lab check, which was fixed beforehand for equal paths. In 15 nonmagnetic compounds at room temperature, two of them silicides and none an aluminide, the main method's differed from the measured ones by a median 59%, with one sign wrong, and 5 of 14 elements' signs were wrong too. For equal times the compounds' differed by 57%, with no sign wrong. With the phonons' own scattering they differed by 39%, with no sign wrong, in the 14 that gave a value. Most of the measurements are of films or were read off figures, and three doubtful ones were left out. Other studies of three of our worst misses, which we looked for only afterwards, differ from those used by up to tenfold and lie nearer to ours, so these figures may overstate our errors up to twofold.", "series": ["The B–Ta system: Hall coefficients", "Crystals in Immm with 2+2 B and 1+2 X in the primitive cell: Hall coefficients"], "doubts": ["Some of these results are doubtful; see the notes after them."], "with_the_phonons'_scattering": {"method": "The linearised Boltzmann equation was solved at 295 K, at each functional's own 0 K lattice and without spin–orbit coupling, with harmonic phonons and their couplings from density-functional perturbation theory. It leaves out thermal expansion, anharmonicity, defects and all other scattering. The mean free path is ρλ over the resistivity, averaged over three axes.", "by_method": {"r²SCAN": {"Hall_coefficient_1e-10_m3_C": {"field along a": -2.94, "field along b": -0.205, "field along c": -1.13, "mean": -1.43}, "resistivity_uohm_cm": {"along a": 7.64, "along b": 10.1, "along c": 11.2, "mean": 9.4}, "mean_free_path_nm": 11.3, "Hall_mobility_cm2_V_s": 15.0, "cell_lengths_A": [3.133, 3.285, 14.004]}}, "the_resistivity's_lab_check": "This method missed its lab check. At room temperature the main method differed from the measured phonon-limited resistivities of 10 compounds by a factor of 1.6 on average (7 too low). Studies of one compound can differ by 70%. It differed from 16 less certain values, most of which include defects' resistance, by a factor of 1.9 on average (15 too low)."}, "Hall_coefficient_at_295_K_for_assumed_scattering_1e-10_m3_C": {"r²SCAN": {"equal_mean_free_paths": {"field along a": -2.32, "field along b": 0.089, "field along c": -1.51, "mean": -1.25}, "equal_relaxation_times": {"field along a": -3.16, "field along b": -0.308, "field along c": -1.51, "mean": -1.66}}, "PBEsol": {"equal_mean_free_paths": {"field along a": -2.33, "field along b": 0.046, "field along c": -1.5, "mean": -1.26}, "equal_relaxation_times": {"field along a": -3.12, "field along b": -0.355, "field along c": -1.43, "mean": -1.64}}, "LAK": {"equal_mean_free_paths": {"field along a": -2.27, "field along b": -0.002, "field along c": -1.91, "mean": -1.39}, "equal_relaxation_times": {"field along a": -3.13, "field along b": -0.339, "field along c": -1.73, "mean": -1.74}}, "HSE06": {"equal_mean_free_paths": {"field along a": -2.14, "field along b": 0.265, "field along c": -1.58, "mean": -1.15}, "equal_relaxation_times": {"field along a": -3.17, "field along b": -0.184, "field along c": -1.69, "mean": -1.68}}, "r²SCAN with spin–orbit coupling": {"equal_mean_free_paths": {"field along a": -2.15, "field along b": -0.145, "field along c": -1.58, "mean": -1.29}, "equal_relaxation_times": {"field along a": -3.37, "field along b": -0.623, "field along c": -1.78, "mean": -1.92}}}, "its_mean_for_equal_paths": {"sign": "All 5 methods with a value have it negative, though they share that assumption.", "range_across_methods_1e-10_m3_C": 0.24, "as_percent_of_their_mean_size": 19.0}, "from_that_mean": {"r²SCAN": {"sign": "as of electrons", "Hall_density_1e22_per_cm3": 5.0, "Hall_density_per_atom": 0.515, "Hall_mobility_for_each_nm_of_path_cm2_V_s": 1.18}, "PBEsol": {"sign": "as of electrons", "Hall_density_1e22_per_cm3": 4.96, "Hall_density_per_atom": 0.511, "Hall_mobility_for_each_nm_of_path_cm2_V_s": 1.2}, "LAK": {"sign": "as of electrons", "Hall_density_1e22_per_cm3": 4.48, "Hall_density_per_atom": 0.461, "Hall_mobility_for_each_nm_of_path_cm2_V_s": 1.3}, "HSE06": {"sign": "as of electrons", "Hall_density_1e22_per_cm3": 5.42, "Hall_density_per_atom": 0.558, "Hall_mobility_for_each_nm_of_path_cm2_V_s": 1.07}, "r²SCAN with spin–orbit coupling": {"sign": "as of electrons", "Hall_density_1e22_per_cm3": 4.83, "Hall_density_per_atom": 0.497, "Hall_mobility_for_each_nm_of_path_cm2_V_s": 1.15}}, "by_band_in_r²SCAN_for_equal_paths": {"about": "The bands near the Fermi level, upwards in energy, but for those with next to no part. Two that a screw axis sticks together on a face of the zone count as one.", "bands": [{"percent_of_the_conductivity": 7.9, "part_of_the_mean_Hall_coefficient_1e-10_m3_C": 0.291}, {"percent_of_the_conductivity": 64.4, "part_of_the_mean_Hall_coefficient_1e-10_m3_C": 0.844}, {"percent_of_the_conductivity": 27.8, "part_of_the_mean_Hall_coefficient_1e-10_m3_C": -2.38}]}, "magnetoresistance": {"about": "The rise of the resistivity in a field, in % and to no finer than 0.001, for equal paths. It depends only on the field times the path. A mean is over fields and currents along x, y and z. These values have no lab check.", "transverse_mean": {"r²SCAN": {"100 T nm": 1.7, "1000 T nm": 39.0}, "PBEsol": {"100 T nm": 1.7, "1000 T nm": 40.0}, "LAK": {"100 T nm": 1.8, "1000 T nm": 40.0}, "HSE06": {"100 T nm": 1.7, "1000 T nm": 39.0}, "r²SCAN with spin–orbit coupling": {"100 T nm": 1.4, "1000 T nm": 39.0}}, "longitudinal_mean": {"r²SCAN": {"100 T nm": 0.92, "1000 T nm": 17.0}, "PBEsol": {"100 T nm": 0.95, "1000 T nm": 18.0}, "LAK": {"100 T nm": 0.89, "1000 T nm": 17.0}, "HSE06": {"100 T nm": 0.88, "1000 T nm": 16.0}, "r²SCAN with spin–orbit coupling": {"100 T nm": 0.7, "1000 T nm": 16.0}}, "in_r²SCAN_at_100_T_nm": {"field along x": {"current along x": 0.65, "current along y": 1.9, "current along z": 1.6}, "field along y": {"current along x": 1.2, "current along y": 1.2, "current along z": 2.1}, "field along z": {"current along x": 1.4, "current along y": 2.0, "current along z": 0.86}}}, "Fermi_surface": {"r²SCAN": {"rho_lambda_1e-16_ohm_m2": {"along a": 8.86, "along b": 11.0, "along c": 12.7, "mean": 10.6}, "mean_speed_1e5_m_s": 8.09, "ballistic_conductance_1e15_S_m2": {"(001)": 0.612, "(100)": 0.804, "(010)": 0.714, "(110)": 0.723, "(101)": 0.797, "(011)": 0.71, "(111)": 0.722}}, "PBEsol": {"rho_lambda_1e-16_ohm_m2": {"along a": 8.78, "along b": 10.7, "along c": 12.5, "mean": 10.5}, "mean_speed_1e5_m_s": 7.72, "ballistic_conductance_1e15_S_m2": {"(001)": 0.623, "(100)": 0.814, "(010)": 0.728, "(110)": 0.732, "(101)": 0.807, "(011)": 0.723, "(111)": 0.731}}, "LAK": {"rho_lambda_1e-16_ohm_m2": {"along a": 8.96, "along b": 11.2, "along c": 12.9, "mean": 10.8}, "mean_speed_1e5_m_s": 8.17, "ballistic_conductance_1e15_S_m2": {"(001)": 0.607, "(100)": 0.794, "(010)": 0.702, "(110)": 0.715, "(101)": 0.787, "(011)": 0.698, "(111)": 0.714}}, "HSE06": {"rho_lambda_1e-16_ohm_m2": {"along a": 8.93, "along b": 11.3, "along c": 13.0, "mean": 10.8}, "mean_speed_1e5_m_s": 8.98, "ballistic_conductance_1e15_S_m2": {"(001)": 0.603, "(100)": 0.794, "(010)": 0.699, "(110)": 0.713, "(101)": 0.787, "(011)": 0.693, "(111)": 0.712}}, "r²SCAN with spin–orbit coupling": {"rho_lambda_1e-16_ohm_m2": {"along a": 9.5, "along b": 11.5, "along c": 13.4, "mean": 11.2}, "mean_speed_1e5_m_s": 7.65, "ballistic_conductance_1e15_S_m2": {"(001)": 0.581, "(100)": 0.751, "(010)": 0.676, "(110)": 0.683, "(101)": 0.745, "(011)": 0.671, "(111)": 0.682}}}, "at_0_K": {"Hall_coefficient_1e-10_m3_C": {"r²SCAN": {"equal_mean_free_paths": {"field along a": -1.93, "field along b": 0.418, "field along c": -1.29, "mean": -0.934}, "equal_relaxation_times": {"field along a": -3.03, "field along b": -0.2, "field along c": -1.48, "mean": -1.57}}}, "largest_change_of_a_component_with_finer_meshes_and_sheets_in_r²SCAN": {"equal_mean_free_paths": {"1e-10_m3_C": 0.003, "percent_of_the_largest_component": 0.1}, "equal_relaxation_times": {"1e-10_m3_C": 0.002, "percent_of_the_largest_component": 0.1}}}, "copper_calculated_likewise": {"Hall_coefficient_at_295_K_1e-10_m3_C": {"with_the_phonons'_scattering": {"r²SCAN": -0.399, "PBEsol": -0.389, "RPBE": -0.477}, "equal_mean_free_paths": {"r²SCAN": -0.357, "PBEsol": -0.358, "LAK": -0.35, "HSE06": -0.375}, "equal_relaxation_times": {"r²SCAN": -0.452, "PBEsol": -0.453, "LAK": -0.444, "HSE06": -0.472}}, "transverse_magnetoresistance_at_100_T_nm_percent": {"r²SCAN": 0.027, "PBEsol": 0.027, "LAK": 0.027, "HSE06": 0.028}}, "structure_in_r²SCAN": {"conventional_cell": {"lengths_A": [3.1333, 3.2854, 14.0039], "angles_deg": [90.0, 90.0, 90.0]}, "primitive_vectors_A": [[-1.5667, 1.6427, 7.0019], [1.5667, -1.6427, 7.0019], [1.5667, 1.6427, -7.0019]], "fractional_sites": [["Ta", 0.0, 0.0, 0.0], ["Ta", 0.1851, 0.6851, 0.5], ["Ta", 0.8149, 0.3149, 0.5], ["B", 0.4359, 0.4359, 0.0], ["B", 0.5641, 0.5641, 0.0], ["B", 0.3665, 0.8665, 0.5], ["B", 0.6335, 0.1335, 0.5]]}, "notes_on_the_results": {"doubts": ["For a field along at least one axis, the Hall coefficient's sign depends on the scattering."]}, "run_times": ["relaxation of the crystal in our DFT code, with no result as it ran out of memory: 940 s on 32 vCPUs (AMD EPYC 9755).", "r²SCAN relaxation of the crystal, with a search for lower electronic states, in our DFT code (7 atoms): 102 s on one H100.", "r²SCAN Fermi sheets at 295 K, with their orbits in a magnetic field, in our DFT code, in which at least one calculation stopped for want of memory: 180 s on 16 vCPUs (AMD EPYC 9755).", "r²SCAN Fermi sheets at 295 K, with their orbits in a magnetic field, in our DFT code (7 atoms): 69 s on 16 vCPUs (AMD EPYC).", "r²SCAN Fermi sheets at 0 K, with their orbits in a magnetic field, in our DFT code, 2 runs (7 atoms): 108 to 316 s each on 16 vCPUs (AMD EPYC 9755, Intel Xeon).", "PBEsol Fermi sheets at 295 K, with their orbits in a magnetic field, in our DFT code, in which at least one calculation stopped for want of memory: 147 s on 16 vCPUs (Intel Xeon).", "PBEsol Fermi sheets at 295 K, with their orbits in a magnetic field, in our DFT code (7 atoms): 76 s on 16 vCPUs (AMD EPYC 9755).", "LAK Fermi sheets at 295 K, with their orbits in a magnetic field, in our DFT code, in which at least one calculation stopped for want of memory: 181 s on 16 vCPUs (Intel Xeon).", "LAK Fermi sheets at 295 K, with their orbits in a magnetic field, in our DFT code (7 atoms): 75 s on 16 vCPUs (AMD EPYC).", "HSE06 Fermi sheets at 295 K, with their orbits in a magnetic field, in our DFT code, in which at least one calculation stopped for want of memory: 281 s on 16 vCPUs (Intel Xeon).", "HSE06 Fermi sheets at 295 K, with their orbits in a magnetic field, in our DFT code (7 atoms): 79 s on 16 vCPUs (Intel Xeon).", "r²SCAN with spin–orbit coupling Fermi sheets at 295 K, with their orbits in a magnetic field, in our DFT code, in which at least one calculation stopped for want of memory: 317 s on 16 vCPUs (AMD EPYC 9755).", "r²SCAN with spin–orbit coupling Fermi sheets at 295 K, with their orbits in a magnetic field, in our DFT code (7 atoms): 436 s on 16 vCPUs (Intel Xeon).", "r²SCAN phonons and their Hall coefficient, in our DFT code (7 atoms): 20,843 s on 32 vCPUs (AMD EPYC).", "r²SCAN Fermi sheets at 295 K, for the sum over their triangles, in our DFT code (7 atoms): 444 s on 16 vCPUs (AMD EPYC).", "PBEsol Fermi sheets at 295 K, for the sum over their triangles, in our DFT code (7 atoms): 86 s on 16 vCPUs (AMD EPYC).", "LAK Fermi sheets at 295 K, for the sum over their triangles, in our DFT code (7 atoms): 76 s on 16 vCPUs (AMD EPYC).", "HSE06 Fermi sheets at 295 K, for the sum over their triangles, in our DFT code (7 atoms): 341 s on 16 vCPUs (Intel Xeon).", "r²SCAN with spin–orbit coupling Fermi sheets at 295 K, for the sum over their triangles, in our DFT code (7 atoms): 305 s on 16 vCPUs (Intel Xeon)."]}